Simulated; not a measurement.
{"material": "amorphous Sn₅₈In₄₂ oxide", "family": "amorphous oxide semiconductors", "design": {"base": "In", "second": "Sn", "second_percent": 58, "third": null, "third_percent": 0, "fourth": null, "fourth_percent": 0}, "nominal_atomic_percent": {"In": 15.05, "O": 64.16, "Sn": 20.79}, "method": "One cell of this glass, which learned potentials quenched from the melt and DFT then relaxed. One cell's values scatter about the glass's. Springs kept the hot anions from pairing. So fast a quench leaves more disorder than a real glass has, and the composition may really crystallise or unmix. VASP then calculated the cells in r²SCAN+rVV10 at one k-point, without spin. A cell counts as relaxed if no force is over 0.15 eV/Å. A learned potential proposes how the ions follow a strain or a field, and directions in which it slides are pinned. That can leave one cell's modulus a fifth too high. The moduli are Voigt's averages, an upper bound. Neighbours are counted within 1.32 times the cation's usual distance to its three nearest anions, and their means are over the cations. The mean bond length averages each kind of bond's median. The formation energy is from the elements' crystals and molecules, whose runs had their own cutoff and k-meshes, with no correction. The electrons' responses are plain r²SCAN's. ε∞ is from our DFT code, by perturbation theory on a 3×3×3 mesh, with the cells as VASP had relaxed them. The ions' part of κ is VASP's, with Born charges from a finite field at one k-point. The spectrum is VASP's, of independent electrons on a 3×3×3 mesh, with the empty bands raised by HSE06's shift. Tauc's line is fitted where α is 30,000 to 200,000 per cm, and no gap is given where it ends well below the cells' lowest transitions. The index is at 633 nm, from our DFT code's ε∞, with that spectrum's dispersion.", "check_against_measurements": {"summary": "Against measurements on dense films and bulk glasses of oxides and oxynitrides, this method's mean error, and its root-mean-square error in a change, were: density 1% low and 5% (45 cases); Young's modulus 18% low and 21% (29 cases); index 1% high and 3% (34 cases); dielectric constant κ 3% low and 37% (76 cases); Tauc gap 13% low and 23% (31 cases, and 1 with no value). Over amorphous materials of all sorts, they were 1% high and 2% for 50 bond lengths, and 1% high and 13% for 53 coordination numbers. No formation energy or thermal conductivity was compared. Those cases had ε∞ from VASP's finite field at one k-point, so the index and κ with our DFT code's ε∞ haven't been compared with measurements.", "properties": {"density": {"bar": "met", "least_change_taken_as_resolved": "12%"}, "Young's modulus": {"bar": "missed, with an error in a change of 21% (23% among films), against a bar of 11% and 64% for predicting no change", "least_change_taken_as_resolved": "26%"}, "refractive index": {"bar": "missed, with an error in a change of 4.1% among films, against a bar of 3.5% and 19% for predicting no change", "least_change_taken_as_resolved": "7%"}, "dielectric constant κ": {"bar": "missed, with an error in a change of 37% (45% among films), against a bar of 15% and 90% for predicting no change", "least_change_taken_as_resolved": "57%"}, "mean bond length": {"bar": "missed, with an error in a change of 2.7% among films, against a bar of 2% and 22% for predicting no change", "least_change_taken_as_resolved": "4%"}, "mean coordination number": {"bar": "missed, with an error in a change of 13% (15% among films), against a bar of 10% and 69% for predicting no change", "least_change_taken_as_resolved": "17%"}}}, "atoms_in_the_cell": {"In": 16, "O": 66, "Sn": 21}, "density_g_per_cm3": 6.492, "youngs_modulus_gpa": 114.529, "mean_coordination": 5.595, "mean_bond_length_angstrom": 2.097, "formation_energy_ev_per_atom": -1.754, "static_dielectric_constant": 13.525, "refractive_index": 2.128, "bulk_modulus_gpa": 118.002, "shear_modulus_gpa": 42.791, "electronic_dielectric_constant": 4.271, "hse06_gap_between_levels_at_gamma_ev": 2.23, "failures": [], "structure_from_the_learned_potential": {"cubic_cell_side_angstrom": 11.158, "positions_angstrom": {"In": [[5.423, 4.187, 8.025], [0.466, 6.466, 6.19], [6.203, 9.778, 6.526], [8.301, 5.627, 1.543], [0.509, 3.628, 8.034], [8.798, 6.089, 9.003], [9.729, 9.13, 0.724], [0.856, 6.469, 1.382], [2.948, 9.376, 6.8], [8.481, 10.158, 9.073], [0.049, 0.958, 10.417], [6.508, 4.347, 4.264], [3.066, 1.423, 7.901], [5.75, 1.27, 9.7], [3.382, 9.789, 10.31], [4.744, 5.287, 1.564]], "O": [[9.531, 6.617, 7.091], [3.936, 0.18, 3.052], [4.979, 0.903, 0.593], [6.872, 0.19, 8.11], [5.083, 4.517, 5.919], [10.982, 10.882, 4.976], [9.615, 7.978, 9.722], [9.778, 4.086, 8.736], [6.767, 7.905, 5.361], [2.581, 7.347, 2.368], [7.874, 3.331, 5.532], [10.429, 9.971, 7.888], [10.333, 2.581, 0.278], [5.916, 6.997, 1.534], [11.038, 8.158, 2.07], [2.135, 5.263, 4.789], [2.04, 1.792, 10.961], [10.57, 7.671, 4.918], [1.98, 0.106, 6.453], [3.11, 2.036, 4.716], [4.766, 8.469, 7.26], [7.075, 2.899, 8.444], [11.002, 4.481, 6.227], [8.313, 7.656, 1.092], [11.094, 10.086, 10.623], [7.969, 10.17, 11.128], [4.775, 5.745, 3.639], [1.219, 7.371, 10.685], [1.584, 4.536, 9.578], [7.934, 9.051, 7.365], [4.254, 2.873, 9.346], [7.681, 6.02, 3.635], [5.535, 2.538, 3.623], [1.641, 4.405, 1.27], [4.059, 3.147, 1.342], [6.921, 0.3, 5.108], [0.815, 1.533, 8.457], [2.406, 10.483, 0.912], [4.423, 10.533, 5.746], [8.279, 4.907, 10.712], [10.353, 5.231, 1.821], [9.331, 1.514, 6.591], [2.525, 3.343, 7.255], [5.213, 1.923, 6.591], [3.748, 5.413, 10.943], [3.817, 7.831, 9.806], [4.463, 8.445, 3.837], [9.311, 1.108, 9.438], [7.674, 1.279, 2.428], [1.736, 9.966, 3.597], [0.496, 2.055, 5.641], [1.981, 9.589, 8.696], [6.6, 4.226, 1.947], [9.827, 10.513, 2.396], [1.385, 1.716, 2.548], [4.153, 0.067, 9.008], [4.009, 5.783, 8.197], [6.753, 5.862, 8.315], [2.176, 7.805, 5.656], [8.87, 9.415, 4.515], [1.066, 6.986, 8.111], [9.958, 2.947, 3.383], [6.581, 8.415, 9.744], [4.678, 9.292, 0.806], [7.059, 2.284, 10.977], [6.78, 9.387, 2.611]], "Sn": [[8.039, 10.795, 3.336], [8.727, 7.954, 5.902], [0.279, 8.628, 9.19], [2.885, 3.614, 10.816], [3.358, 9.39, 2.372], [10.868, 9.287, 3.708], [9.905, 3.08, 5.315], [5.389, 7.272, 8.676], [0.027, 3.362, 1.904], [6.166, 2.239, 1.63], [3.199, 6.892, 4.231], [4.916, 0.996, 4.731], [7.299, 1.727, 6.792], [3.107, 1.184, 1.445], [6.33, 7.56, 3.458], [8.696, 2.985, 10.042], [2.502, 6.36, 9.462], [11.068, 0.424, 6.923], [1.506, 0.756, 4.379], [6.624, 8.726, 0.559], [3.273, 3.834, 5.53]]}}, "structure_relaxed_by_dft": {"cubic_cell_side_angstrom": 11.127, "positions_angstrom": {"In": [[5.398, 4.165, 8.001], [0.458, 6.447, 6.166], [6.183, 9.751, 6.514], [8.288, 5.618, 1.551], [0.516, 3.622, 8.001], [8.766, 6.068, 8.975], [9.7, 9.107, 0.721], [0.856, 6.444, 1.379], [2.935, 9.347, 6.778], [8.455, 10.112, 9.043], [0.053, 0.949, 10.384], [6.499, 4.351, 4.257], [3.061, 1.412, 7.875], [5.744, 1.248, 9.683], [3.359, 9.765, 10.282], [4.723, 5.284, 1.558]], "O": [[9.491, 6.581, 7.062], [3.93, 0.175, 3.047], [4.971, 0.898, 0.598], [6.85, 0.178, 8.084], [5.077, 4.524, 5.901], [10.926, 10.861, 4.956], [9.579, 7.956, 9.694], [9.748, 4.063, 8.687], [6.724, 7.875, 5.358], [2.583, 7.317, 2.359], [7.854, 3.329, 5.517], [10.402, 9.919, 7.85], [10.309, 2.576, 0.271], [5.885, 6.993, 1.529], [11.009, 8.13, 2.066], [2.128, 5.235, 4.746], [2.037, 1.78, 10.928], [10.54, 7.651, 4.896], [1.968, 0.101, 6.426], [3.1, 2.03, 4.696], [4.747, 8.432, 7.227], [7.061, 2.889, 8.423], [10.974, 4.474, 6.185], [8.286, 7.642, 1.1], [11.069, 10.052, 10.593], [7.929, 10.161, 11.094], [4.777, 5.746, 3.631], [1.215, 7.355, 10.658], [1.568, 4.523, 9.561], [7.919, 9.01, 7.339], [4.247, 2.853, 9.327], [7.684, 6.029, 3.645], [5.52, 2.542, 3.618], [1.649, 4.389, 1.275], [4.049, 3.141, 1.349], [6.911, 0.312, 5.095], [0.819, 1.526, 8.435], [2.376, 10.453, 0.916], [4.406, 10.515, 5.741], [8.283, 4.896, 10.693], [10.33, 5.212, 1.846], [9.299, 1.496, 6.566], [2.53, 3.341, 7.236], [5.191, 1.934, 6.576], [3.757, 5.396, 10.891], [3.806, 7.81, 9.785], [4.446, 8.434, 3.842], [9.287, 1.089, 9.404], [7.666, 1.296, 2.414], [1.732, 9.929, 3.603], [0.499, 2.059, 5.632], [1.97, 9.567, 8.665], [6.591, 4.233, 1.947], [9.804, 10.499, 2.382], [1.378, 1.714, 2.545], [4.149, 0.055, 8.977], [3.978, 5.761, 8.147], [6.726, 5.826, 8.311], [2.158, 7.774, 5.646], [8.832, 9.384, 4.497], [1.053, 6.96, 8.086], [9.932, 2.913, 3.373], [6.571, 8.37, 9.718], [4.658, 9.278, 0.801], [7.042, 2.29, 10.951], [6.75, 9.382, 2.608]], "Sn": [[8.021, 10.779, 3.325], [8.69, 7.911, 5.868], [0.277, 8.597, 9.162], [2.883, 3.599, 10.778], [3.344, 9.359, 2.368], [10.836, 9.263, 3.694], [9.875, 3.067, 5.301], [5.365, 7.242, 8.644], [0.031, 3.345, 1.9], [6.15, 2.25, 1.629], [3.191, 6.873, 4.226], [4.906, 0.996, 4.718], [7.281, 1.722, 6.777], [3.1, 1.18, 1.446], [6.307, 7.548, 3.45], [8.676, 2.973, 10.005], [2.492, 6.341, 9.43], [11.03, 0.416, 6.908], [1.5, 0.752, 4.375], [6.598, 8.711, 0.557], [3.274, 3.824, 5.508]]}}, "run_times": ["melt and quench on the learned potential PET-MAD-S 1.6, 2 runs (98 atoms): 6,487 to 17,999 s each on 4 vCPUs (AMD EPYC).", "melt and quench on the learned potential PET-MAD-S 1.6, 2 runs (103 atoms): 4,149 to 4,386 s each on 16 vCPUs (AMD EPYC, Intel Xeon).", "r²SCAN response to a field in our DFT code, 4 runs (98 to 103 atoms): 29 to 40 s each on one H100."]}